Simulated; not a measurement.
{"formula": "TiNi5Pt6", "space_group": "Cmmm", "property": "plasma frequency and Fermi velocity", "method": {"name": "r²SCAN", "program": "The DFT code and BoltzTraP2 26.3.1", "known_error": "In our tests on 28 metals, its plasma frequencies missed the measured ones by 13% in the median and were mostly too high, most of all in the magnets Fe and FeSn, at 1.7 and 2.6 times the measured."}, "notes": ["BoltzTraP2 interpolated the bands from 1463 irreducible k-points. The sums over the Fermi surface are at 300 K, without spin–orbit coupling. The plasma frequency is Drude's, unscreened. All electrons are taken to have one mean free path λ, which isn't calculated. Correlations that make electrons heavier are left out.", "These are the figures of the magnetic order that is given, and can change much with that order.", "The remaining notes are on the crystal's structure and ground state.", "r²SCAN can give a metal moments that are too large, or that the real one lacks, and can choose the wrong order."], "structure": {"cell": {"a": 3.84, "b": 11.496, "c": 7.285}, "sites": [["Ti", "2a", 0, 0, 0], ["Ni", "2d", 0, 0, 0.5], ["Ni", "4i", 0, 0.3321, 0], ["Ni", "4j", 0, 0.3397, 0.5], ["Pt", "4l", 0, 0.5, 0.2469], ["Pt", "8n", 0, 0.1679, 0.2526]], "relaxed_in": "r²SCAN", "starting_structure": "a calculated one from the Alexandria database"}, "values": {"plasma_frequency_eV": 4.66, "rms_fermi_velocity_1e5_m_per_s": 3.79, "resistivity_times_mean_free_path_1e-16_ohm_m2": 10.1, "lowest_plasma_frequency_eV": 4.38, "highest_plasma_frequency_eV": 4.85, "resistivity_times_mean_free_path_along_best_axis_1e-16_ohm_m2": 9.62, "resistivity_times_mean_free_path_along_worst_axis_1e-16_ohm_m2": 11.3, "spin_polarisation_of_current_percent": 26}, "ground_state": {"method": "r²SCAN", "program": "dft", "energy_above_hull_meV_per_atom": 9, "magnetic_order": "ferromagnetic"}, "notes_on_the_results": {"notes": ["The plasma frequency is 4.85 eV along a, 4.74 along b and 4.38 along c, with a root mean square of 4.66.", "The resistivity times λ is 9.62 × 10⁻¹⁶ Ω m² along b, 9.62 along a and 11.3 along c, with a harmonic mean of 10.1.", "The mean plasma frequency is 3.70 eV for the majority spin and 2.84 eV for the minority spin, which add in squares. In these sums the two spins have 0.17 and 0.60 states per eV and atom, with root-mean-square velocities of 6.33 and 2.62 × 10⁵ m/s. With one relaxation time, the current's spin polarisation is 26%, in favour of the majority spin."]}, "run_times": {"this_property": ["r²SCAN single point with band energies, 11 runs (12 atoms, 600 k-points, spin-polarised): from 31 s (bands at 88 k-points) to 63 s (bands at 320 k-points) on 16 vCPUs (AMD EPYC), summing to 8.2 min.", "BoltzTraP2, band interpolation and Boltzmann transport, 4 runs (12 atoms): from 10 s (20 bands, 88 irreducible k-points) to 28 s (20 bands, 1,463 irreducible k-points) on 4 vCPUs (AMD EPYC), summing to 62 s.", "Together these used 2.3 vCPU-hours."]}}